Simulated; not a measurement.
{"formula": "BaSrPdAu", "space_group": "Amm2", "property": "plasma frequency and Fermi velocity", "method": {"name": "r²SCAN", "program": "The DFT code and BoltzTraP2 26.3.1", "known_error": "In our tests on 28 metals, its plasma frequencies missed the measured ones by 13% in the median and were mostly too high, most of all in the magnets Fe and FeSn, at 1.7 and 2.6 times the measured."}, "notes": ["BoltzTraP2 interpolated the bands from 268 irreducible k-points. The sums over the Fermi surface are at 300 K, without spin–orbit coupling. The plasma frequency is Drude's, unscreened. All electrons are taken to have one mean free path λ, which isn't calculated. Correlations that make electrons heavier are left out."], "structure": {"cell": {"a": 4.736, "b": 4.383, "c": 11.677}, "sites": [["Ba", "2a", 0, 0, 0], ["Sr", "2b", 0.5, 0, 0.2773], ["Pd", "2a", 0, 0, 0.7147], ["Au", "2b", 0.5, 0, 0.5705]], "relaxed_in": "r²SCAN", "starting_structure": "a calculated one from the Alexandria database"}, "values": {"plasma_frequency_eV": 3.55, "rms_fermi_velocity_1e5_m_per_s": 5.86, "resistivity_times_mean_free_path_1e-16_ohm_m2": 23.9, "lowest_plasma_frequency_eV": 3.17, "highest_plasma_frequency_eV": 3.9, "resistivity_times_mean_free_path_along_best_axis_1e-16_ohm_m2": 21.1, "resistivity_times_mean_free_path_along_worst_axis_1e-16_ohm_m2": 27.5}, "ground_state": {"method": "r²SCAN", "program": "dft", "energy_above_hull_meV_per_atom": 8, "magnetic_order": "none"}, "notes_on_the_results": {"notes": ["The plasma frequency is 3.90 eV along a, 3.55 along b and 3.17 along c, with a root mean square of 3.55. On their own k-mesh, these sums have 0.43 states per eV and atom at the Fermi level.", "The resistivity times λ is 21.1 × 10⁻¹⁶ Ω m² along a, 23.9 along b and 27.5 along c, with a harmonic mean of 23.9."]}, "run_times": {"this_property": ["r²SCAN single point with band energies, 3 runs (4 atoms, 420 k-points): from 22 s (bands at 116 k-points) to 35 s (bands at 320 k-points) on 4 vCPUs (AMD EPYC), summing to 81 s.", "BoltzTraP2, band interpolation and Boltzmann transport, 2 runs (4 atoms, 2 bands): 4 s (116 irreducible k-points) and 4 s (268 irreducible k-points) on 4 vCPUs (AMD EPYC).", "Together these used 5.9 vCPU-minutes."]}}